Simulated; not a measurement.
{"formula": "Fe2Ga", "space_group": "Pnma", "property": "magnetocrystalline anisotropy and orbital moments", "method": {"name": "r²SCAN with spin–orbit coupling, in the projected form, by second variation, summed by tetrahedra, without the spins' canting", "program": "dft", "known_error": "On 20 ferromagnetic metals in our tests, given their measured structures and orders, it had the measured easy direction for 16 and the anisotropy constant within a factor of two for 10, but another order can reverse its sign. r²SCAN has no unique form for spins that can tilt. On 60 random magnets with small cells, in the DFT code but with smearing, older PAW data and coarser k-meshes, the spin–orbit part in its multicollinear form, which we trust less, differed from the projected form's by a median of 21%, and had the other sign for 6."}, "notes": ["The anisotropy field is 2K/M, the magnetic hardness is √(K/μ₀M²), and the bound on the energy product is for a coercivity as large as that field.", "The anisotropy is for 0 K, and includes the dipolar energy. We haven't tested the orbital moments against measurements.", "An element's sites are numbered as they come in the structure.", "The remaining notes are on the crystal's structure and ground state.", "r²SCAN puts the magnetic metals Cr, Fe and Co too low in energy beside many of their compounds, so one that has been made can seem unstable, most of all where that element is among its competing phases.", "r²SCAN can give a metal moments that are too large, or that the real one lacks, and can choose the wrong order."], "structure": {"cell": {"a": 5.209, "b": 3.724, "c": 7.692}, "sites": [["Fe", "4c", 0.0981, 0.25, 0.2525], ["Fe", "4c", 0.142, 0.25, 0.9147], ["Ga", "4c", 0.1534, 0.25, 0.5884]], "relaxed_in": "r²SCAN", "starting_structure": "a calculated one from the Alexandria database"}, "values": {"anisotropy_constant_MJ_per_m3": 0.69, "anisotropy_energy_meV_per_magnetic_atom": 0.08, "easy_axis": "a", "hard_axis": "b", "direction_is_clear_of_the_k_point_error": true, "anisotropy_field_T": 1.1, "magnetic_hardness_parameter": 0.59, "bound_on_the_energy_product_kJ_per_m3": 490, "spin_magnetisation_T": 1.57, "orbital_moments_μB": {"spins along a": {"Fe1": 0.061, "Fe2": 0.066, "Ga": -0.002}, "spins along c": {"Fe1": 0.059, "Fe2": 0.058, "Ga": -0.001}}}, "ground_state": {"method": "r²SCAN", "program": "dft", "energy_above_hull_meV_per_atom": 26, "magnetic_order": "ferromagnetic"}, "notes_on_the_results": {"notes": ["Spin–orbit coupling is added to the collinear state by second variation. In r²SCAN the spin moments within atomic spheres are Fe1 2.67, Fe2 2.67, Ga −0.10 μB.", "The easiest direction is a. Spins along c cost 0.080 meV per magnetic atom more, and along b, the hardest, 0.126. The barrier between the first two is K = 0.69 MJ/m³, to within about 0.01 from the k-points and how they are summed.", "In meV per magnetic atom, the energy along c less that along a is made of +0.077 from spin–orbit coupling in second variation with smearing, +0.001 from removing the smearing and +0.002 from the dipolar fields between the atoms (without a sample's shape). Half the change in each element's spin–orbit energy is Fe +0.072, Ga +0.003. That splits what two elements cause together equally between them, and would add up to the first part if second order were exact.", "Orbital moments are means over a site's atoms, projected on orthogonalised (Löwdin) atomic orbitals, in second variation, and positive where parallel to the atom's spin.", "The dipolar part is summed over the spin density of the run without spin–orbit coupling. It leaves out each atom's field on itself, taking an atom to be all the points that lie nearest to it. With touching spheres as the atoms, it would be +0.003 meV per magnetic atom, in place of +0.002.", "In its projected form, r²SCAN sees the spin density only along the direction that is being tested, so a tilt of the spins away from that direction has no exchange field. Symmetry lets the spins cant when they lie along some of these directions. The projected form leaves out the energy of that canting, which can exceed the whole anisotropy, and reverse its sign.", "The finest k-mesh has 2,048 points. The directions' energies are summed on it by tetrahedra, which have no smearing but converge more slowly with the k-mesh. The density, the spin and orbital moments and the elements' shares have a Gaussian smearing of 0.1 eV. The PAW data and the cutoff, of 561 eV, are the defaults of the DFT code."]}, "run_times": {"this_property": ["r²SCAN single point (12 atoms, 256 k-points, spin-polarised): 51 s on 8 vCPUs (Intel Xeon).", "NumPy and SciPy, dipolar sum over the spin density: 12 s on 8 vCPUs (Intel Xeon).", "r²SCAN single point with force-theorem magnetic anisotropy, continued from the converged state (12 atoms, 256 k-points, 2,048-point k-mesh for the non-self-consistent bands, spin-polarised): 8.4 min on 8 vCPUs (Intel Xeon).", "Together these used 76 vCPU-minutes."]}}